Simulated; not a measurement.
{"formula": "AgCoF4", "space_group": "Cmmm", "property": "relaxed structure and formation energy", "method": {"name": "r²SCAN+U (U = 2.3 eV on Co)", "program": "dft", "known_error": "On oxides and halides with a U in our tests, it missed measured formation enthalpies by 0.03 eV per atom and volumes by 1% on average. Its competing phases and elements may have used one too. Put on one zero, their energies agreed within 0.13 meV per atom in nine of ten, but about one magnetic run in fifty ended in another state."}, "notes": ["The hull is built from a list of measured and predicted phases of these elements, in the same method. Most of those were relaxed by a learned potential and then loosely by DFT, which in a few left the potential's cell as it was.", "The energies of the metals with a U, and of O₂, F₂ and Cl₂, each have a shift that is fitted to measured formation enthalpies.", "In our tests on fluorides of Cr and Co, the method favoured the metal's higher valence by about 0.2 eV per metal atom, which bears on the energy above the hull.", "A label such as F1 counts that element's sites, in the structure's order.", "The formation energy is relative to fcc Ag, Co's fitted energy and F₂'s fitted energy.", "Its gap is called direct or indirect in the zone of the magnetic cell, which is twice as large as the crystal's primitive cell and folds its bands.", "In our tests on five chlorides and bromides, the gap in r²SCAN with a U was up to 1.5 eV too narrow. We have tested no fluoride, whose gap may be several eV too narrow.", "r²SCAN+U can choose the wrong magnetic order, or give one to a crystal that really has none."], "caution": "Some of these results are doubtful; see the notes after them.", "structure": {"cell": {"a": 7.321, "b": 7.324, "c": 3.09}, "sites": [["Ag", "2a", 0, 0, 0], ["Co", "2c", 0.5, 0, 0.5], ["F", "4g", 0.3263, 0, 0], ["F", "4j", 0, 0.2502, 0.5]], "relaxed_in": "r²SCAN+U (U = 2.3 eV on Co)", "before_relaxation": {"source": "a calculated one from the Open Quantum Materials Database", "space_group": "C2/m", "cell": {"a": 6.791, "b": 6.807, "c": 3.232, "beta": 91.22}, "sites": [["Ag", "2a", 0, 0, 0], ["Co", "2d", 0, 0.5, 0.5], ["F", "4h", 0, 0.2316, 0.5], ["F", "4i", 0.3227, 0, 0.9913]]}}, "values": {"formation_energy_eV_per_atom": -1.833, "energy_above_hull_meV_per_atom": 27, "band_gap_eV": 0.71, "gap_is_direct": false, "least_direct_gap_eV": 0.81, "density_g_per_cm3": 4.87, "volume_Å3_per_atom": 13.81, "magnetic_order": "antiferromagnetic", "kind_of_order_is_decided_in_this_method": true, "net_moment_μB_per_formula_unit": 0.0, "dimensions_of_bonding": 3, "is_polar": false, "nearest_neighbours_Å": {"Co–F": 1.83, "Ag–F": 2.39}, "neighbours": {"Ag": "6 F (2 at 2.39 and 4 at 2.40 Å) and 2 Ag at 3.09 Å [AgF₆ octahedron, angles 80 to 100°]", "Co": "6 F (2 at 1.83 and 4 at 2.00 Å) [CoF₆ octahedron, angles 79 to 101°]", "F1": "2 Co at 2.00 Å (101° apart) and 1 Ag at 2.39 Å", "F2": "1 Co at 1.83 Å and 2 Ag at 2.40 Å"}, "shortest_distances_of_other_pairs_Å": {"Co–Co": 3.09, "Ag–Co": 3.97}, "lowest_mixture_of_other_formulas": [{"formula": "AgF2", "space_group": "Pbca", "share_of_atoms": 0.5, "formation_energy_eV_per_atom": -1.342, "structure_is_from": "the Materials Project"}, {"formula": "CoF2", "space_group": "P4_2/mnm", "share_of_atoms": 0.5, "formation_energy_eV_per_atom": -2.363, "structure_is_from": "the Materials Project"}], "energy_above_that_mixture_meV_per_atom": 19}, "notes_on_the_results": {"notes": ["DFT reaches this structure both by itself and after a learned potential has taken the relaxation's first steps. No distortion of lower symmetry was looked for, except any that an order of spins or orbitals brings, so the crystal may be unstable against one.", "In a separate calculation of its elastic constants at 0 K, a strain lowered the structure's energy, so it came out mechanically unstable. These values are for it undistorted.", "The crystal's relaxation began in space group C2/m with 6 atoms in the primitive cell, and ended within 0.03 Å of the higher symmetry of space group Cmmm.", "The crystal lies 27 meV per atom above another structure of this formula, one built by analogy with a form of AgPdF₄, in space group P2_1/c. That structure has a formation energy of −1.860 eV per atom and 12.6 Å³ per atom, and is listed with 12 atoms in its primitive cell. On its own mesh of k-points, that structure's gap is 0.6 eV in r²SCAN+U (a full calculation may find another magnetic order, and a gap that differs by about 1 eV).", "The relaxed crystal is itself among the listed phases, one from OQMD.", "Occupations of the d shells' natural orbitals, out of 1 for each spin, with U = 2.3 eV on Co: Co, majority 1.00 × 3, 0.99 × 2 and minority 1.00, 0.33, 0.19, 0.16, 0.11.", "The electrons with a U may settle in several states, and this is the lowest that a search found in this cell."]}, "run_times": {"relaxation_and_ground_state": ["The learned potential PET-OMat, first guess at the structure, which DFT may not use (6 atoms): 13 s on 4 vCPUs (AMD EPYC).", "r²SCAN+U single point, 25 runs: from 8 s (6 atoms, 128 k-points, light settings) to 29 s (6 atoms, 432 k-points, spin-polarised) on 4 vCPUs (AMD EPYC), summing to 6.4 min.", "r²SCAN+U search for the lowest filling of the orbitals, 4 runs (spin-polarised, light settings): from 10 s (12 atoms, 20 k-points) to 31 s (6 atoms, 36 k-points) on 4 vCPUs (AMD EPYC), summing to 73 s.", "r²SCAN+U relaxation, 6 runs (spin-polarised): from 11 s (6 atoms, 216 k-points, 7 steps) to 21 s (6 atoms, 192 k-points, 8 steps) on 16 vCPUs (AMD EPYC), summing to 90 s.", "r²SCAN+U relaxation, 3 runs (6 atoms): from 10 s (224 k-points, 2 steps) to 27 s (216 k-points, 10 steps) on 4 vCPUs (AMD EPYC), summing to 58 s.", "r²SCAN+U single point with band energies, 2 runs (12 atoms, 224 k-points, spin-polarised): 9 s (bands at 25 k-points) and 21 s (bands at 205 k-points) on 16 vCPUs (AMD EPYC).", "Together these used 67 vCPU-minutes."]}}